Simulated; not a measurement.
{"formula": "ScTiCu", "space_group": "P4/nmm", "property": "relaxed structure and formation energy", "method": {"name": "r²SCAN", "program": "dft", "known_error": "On alloys and other crystals with few anions or none in our tests, it missed measured formation enthalpies by 0.05 eV per atom and volumes by 1.5% on average. Its competing phases and elements may have used any of our builds. Put on one zero, their energies agreed within 0.13 meV per atom in nine of ten, but about one magnetic run in fifty ended in another state."}, "notes": ["A learned potential took the relaxation's first steps, and DFT finished it. No distortion of lower symmetry was looked for, except any that an order of spins or orbitals brings, so the crystal may be unstable against one.", "The hull is built from a list of measured and predicted phases of these elements, in the same method. Most of those were relaxed by a learned potential and then loosely by DFT, which in a few left the potential's cell as it was.", "In our tests the cohesive energies of 22 transition metals missed by 0.4 eV per atom on average, and a compound carries its elements' errors in proportion.", "The states at the Fermi level are averaged over about 0.1 eV.", "The formation energy is relative to hcp Sc (ferromagnetic in r²SCAN, unlike the real metal; the moments lower that metal by about 40 meV per Sc atom), ω-Ti (lower in r²SCAN than its usual form) and fcc Cu.", "Our list of phases has no other structure of this formula, so none was compared."], "caution": "Some of these results are doubtful; see the notes after them.", "structure": {"origin_choice": 2, "cell": {"a": 3.085, "c": 10.936}, "sites": [["Sc", "2c", 0.25, 0.25, 0.1191], ["Ti", "2c", 0.25, 0.25, 0.4205], ["Cu", "2c", 0.25, 0.25, 0.7143]], "relaxed_in": "r²SCAN", "before_relaxation": {"source": "a calculated one from the Open Quantum Materials Database", "space_group": "P4/nmm", "origin_choice": 2, "cell": {"a": 3.064, "c": 11.094}, "sites": [["Sc", "2c", 0.25, 0.25, 0.1139], ["Ti", "2c", 0.25, 0.25, 0.4219], ["Cu", "2c", 0.25, 0.25, 0.7185]]}}, "values": {"formation_energy_eV_per_atom": -0.097, "energy_above_hull_meV_per_atom": 82, "cohesive_energy_eV_per_atom": 4.3, "band_gap_eV": 0.0, "states_at_fermi_level_per_eV_per_atom": 1.16, "unenhanced_sommerfeld_coefficient_mJ_per_K2_per_mol_of_atoms": 2.74, "density_g_per_cm3": 4.99, "volume_Å3_per_atom": 17.35, "magnetic_order": "ferromagnetic", "kind_of_order_is_decided_in_this_method": false, "net_moment_μB_per_formula_unit": 0.28, "dimensions_of_bonding": 3, "is_polar": false, "nearest_neighbours_Å": {"Ti–Cu": 2.63, "Sc–Cu": 2.84}, "neighbours": {"Sc": "4 Cu at 2.84 Å, 8 Sc (4 at 3.09 and 4 at 3.40 Å) and 1 Ti at 3.30 Å", "Ti": "5 Cu (4 at 2.63 and 1 at 3.21 Å), 8 Ti (4 at 2.79 and 4 at 3.09 Å) and 1 Sc at 3.30 Å", "Cu": "5 Ti (4 at 2.63 and 1 at 3.21 Å), 4 Sc at 2.84 Å and 4 Cu at 3.09 Å"}, "lowest_mixture_of_other_formulas": [{"formula": "ScCu", "space_group": "Pm-3m", "share_of_atoms": 0.667, "formation_energy_eV_per_atom": -0.27, "structure_is_from": "the Materials Project"}, {"formula": "Ti", "share_of_atoms": 0.333}], "energy_above_that_mixture_meV_per_atom": 82}, "notes_on_the_results": {"notes": ["The magnetic order is undecided, since the lowest states are too close to rank with confidence. DFT often gives a metal weak moments that the real one lacks, so this one's may not be real."]}, "run_times": {"relaxation_and_ground_state": ["The learned potential PET-MAD, first guess at the structure, which DFT may not use (6 atoms): 16 s on 4 vCPUs (AMD EPYC).", "r²SCAN single point, 9 runs (6 atoms): from 5 s (486 k-points, light settings) to 29 s (864 k-points, spin-polarised) on 4 vCPUs (AMD EPYC), summing to 2.0 min.", "r²SCAN single point, 2 runs (12 atoms, 256 k-points, spin-polarised, light settings): 25 to 35 s each on 16 vCPUs (AMD EPYC).", "r²SCAN relaxation, 2 runs (6 atoms, 392 k-points, spin-polarised, 6 steps): 14 to 17 s each on 16 vCPUs (AMD EPYC).", "r²SCAN single point with band energies (6 atoms, 864 k-points, bands at 207 k-points, spin-polarised): 12 s on 16 vCPUs (AMD EPYC).", "Together these used 37 vCPU-minutes."]}}